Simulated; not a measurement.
{"formula": "Sr2Co2O5", "space_group": "Cc", "property": "the elastic constants, and the bulk, shear and Young's moduli, in a hybrid", "method": {"name": "small strains in a hybrid, starting from the crystal as relaxed in HSEsol", "program": "dft", "run_in": "HSEsol", "as_run": ["The DFT code strained the relaxed crystal in HSEsol. Its stresses aren't corrected for its coarse k-mesh, since we make no such correction for a magnetic insulator."], "in_general": "The crystal is strained slightly along each independent direction, in the hybrid that relaxed it and its own magnetic order. Each cell's atoms are relaxed on a coarse k-mesh, and r²SCAN's change of stress on a fine one corrects for that, except in a magnetic or correlated insulator, or where a strain nearly closes r²SCAN's gap. The moduli are Hill's means at 0 K. The DFT code relaxes the crystal and each strained cell's atoms, and gives the stresses. Our own scripts combine them and fit the constants."}, "notes": ["The DFT code strained the relaxed crystal in HSEsol. Its stresses aren't corrected for its coarse k-mesh, since we make no such correction for a magnetic insulator."], "structure": {"cell": {"a": 16.36, "b": 5.547, "c": 5.411, "beta": 109.15}, "sites": [["Sr", "4a", 0, 0.2372, 0], ["Sr", "4a", 0.2214, 0.2614, 0.2206], ["Co", "4a", 0.1138, 0.2511, 0.6174], ["Co", "4a", 0.3602, 0.1888, 0.829], ["O", "4a", 0.1045, 0.4836, 0.3685], ["O", "4a", 0.1178, 0.0122, 0.8553], ["O", "4a", 0.2503, 0.2926, 0.7642], ["O", "4a", 0.3601, 0.1134, 0.4892], ["O", "4a", 0.4682, 0.2965, 0.9847]], "relaxed_in": "HSEsol", "starting_structure": "a measured one from the Crystallography Open Database"}, "values": {"bulk_modulus_in_GPa": 124, "shear_modulus_in_GPa": 57, "Young's_modulus_in_GPa": 148}, "notes_on_the_results": {"notes": ["Elastic constants in GPa (atoms relaxed under strains of about 1%, x along a and y in the plane of a and b, averaged over magnetic domains): C₁₁ = 189, C₁₂ = 101, C₁₃ = 83.8, C₂₂ = 189, C₂₃ = 76.7, C₃₃ = 213, C₄₄ = 57.4, C₅₅ = 58.7, C₆₆ = 66.0, C₁₅ = −12.1, C₂₅ = 8.7, C₃₅ = 0.3, C₄₆ = 4.3.", "A polycrystal, by Hill's mean: bulk modulus 124 GPa, shear modulus 57.1 GPa, Young's modulus 148 GPa, Poisson's ratio 0.30."]}, "run_times": {"this_calculation": ["HSEsol relaxation in a fixed cell for the elastic constants, 13 runs (18 atoms, 48 k-points, spin-polarised): from 29 min (6 steps) to 2.0 h (10 steps) on 16 vCPUs, summing to 15 h."]}}